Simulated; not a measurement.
{"formula": "Sc8Cu2Au", "space_group": "C2/m", "property": "orbital make-up of the electronic states", "method": {"name": "r²SCAN, with Löwdin's projections of the states", "program": "our DFT code", "known_error": "In our tests on 61 crystals, our DFT code and VASP agreed within 0.05 eV on a centre and 1 point on a share nine times in ten, but another choice of orbitals often changes a share by 10 to 60% of itself, and typically moves a centre by 0.1 eV, or by 0.3 for an early metal's d and 0.7 for a metal's p."}, "notes": ["Our DFT code projects the states on free atoms' orbitals, made orthogonal by Löwdin's method, and our own script averages over energy, so counts and shares are approximate.", "A shell's centre is the mean energy of the middle 80% of its filled states, over all its element's atoms, and its marks are the means around their 10% and 90% points. Its count includes its share of the bonds, so a formally empty shell has one too.", "Energies are from the Fermi level, and states are counted down to −12 eV, or −17 for Sc 3d. A shell may have gaps between its marks, so its centre is a mean and needn't be a level. Weight in a distant band can pull a mark far out, and the centre too.", "Densities of states are of both spins, and are converged to about 5%, except beside narrow peaks and in dips. Those at the Fermi level are averaged over about 0.1 eV, so beside a steep edge they take in its tail.", "The rest of the states lies in shells that aren't named, such as most elements' outer s, or in no orbital, as between the atoms. Most metals' empty p shells aren't projected on, so their neighbours' counts and shares take in part of that weight.", "The d shell of Sc is wide enough to take in part of the neighbours' states, so its weight in the filled states and at the Fermi level can be too high.", "These states are calculated without spin–orbit coupling, which would split Au 5d."], "caution": "The crystal's structure or ground state is in some doubt; see the notes after the results.", "structure": {"cell": {"a": 17.535, "b": 3.307, "c": 8.21, "beta": 102.87}, "sites": [["Sc", "4i", 0.1194, 0, 0.4788], ["Sc", "4i", 0.1951, 0, 0.8552], ["Sc", "4i", 0.3709, 0, 0.8521], ["Sc", "4i", 0.4657, 0, 0.2704], ["Cu", "4i", 0.2544, 0, 0.374], ["Au", "2a", 0, 0, 0]], "relaxed_in": "r²SCAN", "starting_structure": "a calculated one from the Alexandria database"}, "values": {"filled_shells": {"Sc 3d": {"electrons_per_atom": 1.9, "centre_eV": -1.16, "lower_mark_eV": -3.6, "upper_mark_eV": -0.2}, "Cu 3d": {"electrons_per_atom": 9.7, "centre_eV": -3.28, "lower_mark_eV": -3.8, "upper_mark_eV": -2.6}, "Au 5d": {"electrons_per_atom": 9.5, "centre_eV": -5.36, "lower_mark_eV": -5.8, "upper_mark_eV": -4.7}}, "states_at_the_fermi_level_per_eV_per_atom": 0.64, "mean_states_per_eV_per_atom_in_ranges_from_the_fermi_level": {"−1.5 to 0 eV": 0.85, "−0.3 to 0 eV": 0.89, "0 to 0.3 eV": 0.89, "0 to 1.5 eV": 1.26}, "shares_at_the_fermi_level_percent": {"Sc 3d": 77, "Cu 3d": 2, "Au 5d": 1, "the rest": 20}, "states_at_the_fermi_level_per_eV_per_atom_of_its_element": {"Sc 3d": 0.68, "Cu 3d": 0.071, "Au 5d": 0.089}}, "ground_state": {"method": "r²SCAN", "program": "our DFT code", "energy_above_hull_meV_per_atom": 118, "magnetic_order": "antiferromagnetic", "kind_of_order_is_decided_in_this_method": false}, "notes_on_the_results": {"notes": ["Within 1.5 eV of the Fermi level the density of states, per eV and atom and averaged over about 0.1 eV, is highest (1.55) at +1.45 eV. Within 1.5 eV of the Fermi level it is lowest (0.60) at −1.40 eV.", "The remaining notes are on the crystal's structure and ground state.", "The magnetic order is undecided, since the lowest states are too close to rank with confidence. DFT often gives a metal weak moments that the real one lacks, so this one's may not be real."]}, "run_times": {"this_property": ["Our DFT code, r²SCAN single point with density of states, 2 runs (11 atoms, 605 k-points, 3,200-point k-mesh for the density of states, spin-polarised): 14 to 21 min each on 16 vCPUs (Intel Xeon)."]}}